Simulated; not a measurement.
{"material": "amorphous Al₀.₇Er₀.₃O₁.₅ on GaAs", "family": "amorphous insulators on silicon, germanium and other cubic channels", "design": {"channel": "GaAs", "host": "Al", "guest": "Er", "share": 0.3, "nitrogen": 0}, "what": "one cell of amorphous Al₀.₇Er₀.₃O₁.₅", "formula": "Al32Er14O69", "method": "Quenched from the melt with the learned potential PET-MAD, which also gave the vibrations, and relaxed with its cell in r²SCAN (our DFT code). The gap with vibrations is from one snapshot, so its difference from the gap at rest is noisy. A gap is at Γ. It passes over one filled level for every 20 anions, and up to as many empty ones that are spread over fewer than ten atoms. Our DFT code is version 0.2.0, and VASP is version 6.6.1, in our patched build r10. PET-MAD gives forces in two ways, as the gradient of its energy and by a quicker direct prediction, which needn't agree with it. This cell was quenched with the gradient, and the glasses in the method's own check against measurements with the direct forces. The optical permittivity is from r²SCAN in VASP.", "check_against_measurements": {"summary": "This method failed its check, against internal photoemission from one group on 12 channels and photoemission from seven groups on silicon. Between channels, a change in the insulator's conduction edge over the channel's valence edge was 0.68 eV off (root mean square), where 0.5 was allowed and predicting no change gives 0.70. A change of insulator was 0.69 eV off for electrons, against 0.64, and 0.87 for holes, against 0.92. Without silica, both were about twice as far off as predicting no change. Against internal photoemission, the conduction edges of insulators other than silica lay 0.5 eV too low on silicon, on average, and 0.5 eV too high on germanium. Barriers for holes were 0.7 eV too high on average, and Al₂O₃'s and HfO₂'s on silicon 0.9 to 2.3 eV too high. Nine of the alloy channels weren't compared, SiGe among them. The channel's gap, which the barrier for electrons subtracts, is unchecked, as are the density, the permittivity and the bonds.", "properties": {}}, "known_limit": "Where our DFT code holds a lanthanide's 4f shell in the core, it uses pslibrary's PAW files with an added f projector. That projector was set by agreement with VASP, so a repeat in VASP isn't wholly independent.", "caveats": ["The learned potential treated Er as Y. DFT has Er with its 4f shell in the core, so the edges leave out any 4f levels.", "By our own rule, a cell is partly crystallised if its cations' strongest Bragg peak is over half a perfect crystal's. Glassy ones have 0.15 to 0.4 of it, and some lie between.", "The hybrid's gaps of these glasses can miss those of real films by about 2 eV either way. Silica's is 9.9 eV against a measured 8.9 (Afanas'ev and Stesmans, 2000)."], "quench_ps": 14.1, "partly_crystallised": false, "density_g_cm3": 5.082, "optical_permittivity_zz": 3.027, "gap_ev": {"r2scan": 4.245, "hse06": 5.306, "dielectric_dependent_pbe0": 6.828, "dielectric_dependent_pbe0_with_vibrations": 6.604}, "cations": {"Al": {"anions_around": 4.25, "median_bond_angstrom": 1.779}, "Er": {"anions_around": 6.929, "median_bond_angstrom": 2.312}}, "largest_force_left_ev_angstrom": 0.043, "structure_from_learned_potential": {"lattice_angstrom": [[11.284, 0.0, 0.0], [0.0, 11.284, 0.0], [0.0, 0.0, 11.284]], "sites_fractional": [["O", 0.925, 0.4499, 0.2593], ["Al", 0.8674, 0.329, 0.9194], ["O", 0.2784, 0.0602, 0.1243], ["O", 0.5553, 0.351, 0.0087], ["Al", 0.2812, 0.4106, 0.7187], ["O", 0.5435, 0.6655, 0.9796], ["Er", 0.9905, 0.789, 0.235], ["Er", 0.742, 0.8568, 0.8393], ["Al", 0.6484, 0.4158, 0.1178], ["O", 0.0632, 0.6498, 0.3619], ["O", 0.3972, 0.8203, 0.6141], ["Al", 0.4672, 0.5787, 0.2986], ["O", 0.4043, 0.1699, 0.6977], ["Er", 0.9114, 0.0728, 0.9841], ["O", 0.0146, 0.8687, 0.4312], ["Er", 0.2896, 0.6867, 0.7089], ["Al", 0.7324, 0.8984, 0.1664], ["Al", 0.5161, 0.2806, 0.7131], ["O", 0.5546, 0.5277, 0.1778], ["Er", 0.136, 0.6878, 0.9784], ["O", 0.2008, 0.2777, 0.755], ["O", 0.681, 0.5212, 0.6355], ["O", 0.1262, 0.1116, 0.3022], ["O", 0.6857, 0.329, 0.2378], ["O", 0.7409, 0.533, 0.0557], ["Er", 0.7655, 0.8196, 0.488], ["O", 0.3299, 0.4156, 0.0697], ["O", 0.4192, 0.2578, 0.2178], ["Al", 0.0625, 0.2501, 0.2611], ["O", 0.8488, 0.299, 0.656], ["O", 0.7946, 0.6444, 0.4386], ["Al", 0.4138, 0.2743, 0.0641], ["O", 0.5568, 0.5267, 0.4138], ["O", 0.9038, 0.8227, 0.6751], ["O", 0.1501, 0.8041, 0.819], ["O", 0.921, 0.5512, 0.6425], ["O", 0.9482, 0.6635, 0.0925], ["Al", 0.6218, 0.2151, 0.9491], ["Er", 0.5139, 0.3235, 0.3766], ["O", 0.9169, 0.2254, 0.3151], ["O", 0.1359, 0.5122, 0.1114], ["Al", 0.2509, 0.4476, 0.2015], ["Al", 0.8461, 0.5707, 0.9255], ["O", 0.6314, 0.2204, 0.7963], ["Al", 0.2865, 0.793, 0.2614], ["Al", 0.956, 0.9726, 0.6863], ["Er", 0.4227, 0.5219, 0.9208], ["O", 0.5684, 0.0199, 0.6232], ["O", 0.5188, 0.1267, 0.3994], ["O", 0.8415, 0.0208, 0.7901], ["O", 0.9462, 0.4387, 0.0013], ["Al", 0.9838, 0.6842, 0.707], ["O", 0.1098, 0.6939, 0.6093], ["O", 0.7394, 0.6643, 0.8429], ["Al", 0.302, 0.1651, 0.8106], ["Al", 0.4553, 0.1217, 0.5534], ["O", 0.9755, 0.6432, 0.8594], ["O", 0.3785, 0.9201, 0.2893], ["O", 0.2774, 0.4804, 0.5824], ["O", 0.445, 0.8888, 0.0566], ["Al", 0.8203, 0.345, 0.3101], ["Al", 0.6288, 0.6392, 0.7271], ["O", 0.0924, 0.0318, 0.7326], ["Al", 0.9797, 0.5167, 0.1335], ["Al", 0.5042, 0.8574, 0.2064], ["O", 0.1671, 0.3589, 0.3017], ["O", 0.2617, 0.7837, 0.4183], ["O", 0.5708, 0.2605, 0.5694], ["O", 0.7802, 0.9256, 0.0209], ["Er", 0.1414, 0.3462, 0.9579], ["O", 0.5009, 0.1346, 0.0088], ["Er", 0.7345, 0.1413, 0.6266], ["O", 0.4217, 0.7142, 0.2387], ["Al", 0.696, 0.5325, 0.4771], ["Al", 0.1221, 0.0614, 0.1291], ["O", 0.9854, 0.2438, 0.8677], ["Er", 0.9361, 0.0362, 0.3706], ["O", 0.3447, 0.0233, 0.4986], ["O", 0.7726, 0.2284, 0.9949], ["O", 0.7987, 0.4414, 0.8388], ["Al", 0.6108, 0.0078, 0.376], ["O", 0.3412, 0.4921, 0.3203], ["Al", 0.3825, 0.0285, 0.0136], ["Al", 0.4591, 0.7874, 0.9378], ["O", 0.3062, 0.2322, 0.9515], ["Al", 0.8128, 0.4464, 0.6845], ["O", 0.0719, 0.22, 0.1047], ["Al", 0.2352, 0.3826, 0.46], ["O", 0.0912, 0.0034, 0.9769], ["O", 0.6112, 0.9828, 0.2205], ["O", 0.6414, 0.7707, 0.1704], ["O", 0.746, 0.0288, 0.4502], ["Al", 0.1622, 0.9545, 0.8482], ["O", 0.9831, 0.9914, 0.171], ["O", 0.4781, 0.6255, 0.7549], ["Al", 0.6323, 0.639, 0.0974], ["O", 0.8211, 0.8738, 0.2907], ["O", 0.5405, 0.8724, 0.8329], ["O", 0.3275, 0.7054, 0.9197], ["O", 0.2302, 0.5076, 0.8351], ["Er", 0.0303, 0.2298, 0.6605], ["O", 0.4284, 0.3897, 0.7736], ["O", 0.7865, 0.4084, 0.4473], ["Al", 0.3901, 0.8788, 0.4631], ["O", 0.1746, 0.7855, 0.1573], ["O", 0.5552, 0.8661, 0.4247], ["Al", 0.5271, 0.8793, 0.675], ["O", 0.3077, 0.015, 0.8685], ["O", 0.0859, 0.355, 0.517], ["O", 0.6531, 0.7813, 0.6534], ["Er", 0.9721, 0.5109, 0.4553], ["O", 0.3419, 0.268, 0.4589], ["Er", 0.3236, 0.1133, 0.3175], ["Al", 0.1146, 0.7551, 0.4667], ["O", 0.9308, 0.0787, 0.5739]]}, "structure_after_r2scan": {"lattice_angstrom": [[11.191, -0.098, 0.144], [-0.098, 11.356, 0.17], [0.144, 0.17, 11.084]], "sites_fractional": [["O", 0.9305, 0.4482, 0.2636], ["Al", 0.8713, 0.3252, 0.9224], ["O", 0.2777, 0.0667, 0.1248], ["O", 0.5599, 0.3522, 0.0056], ["Al", 0.2898, 0.4128, 0.7107], ["O", 0.5436, 0.664, 0.9804], ["Er", 0.9888, 0.7882, 0.2386], ["Er", 0.7434, 0.8516, 0.8368], ["Al", 0.6423, 0.4191, 0.1195], ["O", 0.0582, 0.653, 0.369], ["O", 0.3942, 0.8223, 0.6159], ["Al", 0.4578, 0.5777, 0.3071], ["O", 0.4099, 0.1736, 0.6961], ["Er", 0.9105, 0.0679, 0.9767], ["O", 0.9957, 0.8617, 0.4447], ["Er", 0.2869, 0.688, 0.7161], ["Al", 0.7352, 0.8944, 0.1657], ["Al", 0.5242, 0.2831, 0.7067], ["O", 0.5463, 0.5261, 0.1828], ["Er", 0.1346, 0.6941, 0.9857], ["O", 0.2041, 0.2803, 0.7492], ["O", 0.6769, 0.5155, 0.6379], ["O", 0.1217, 0.1086, 0.3043], ["O", 0.6867, 0.3311, 0.2382], ["O", 0.7389, 0.5381, 0.0591], ["Er", 0.7873, 0.8159, 0.4898], ["O", 0.333, 0.4165, 0.0669], ["O", 0.4236, 0.2594, 0.2179], ["Al", 0.0605, 0.2465, 0.2585], ["O", 0.8528, 0.2966, 0.654], ["O", 0.7908, 0.6437, 0.4367], ["Al", 0.4131, 0.2743, 0.062], ["O", 0.5491, 0.5187, 0.4183], ["O", 0.9033, 0.822, 0.6823], ["O", 0.1588, 0.808, 0.8253], ["O", 0.9175, 0.55, 0.6429], ["O", 0.9541, 0.6663, 0.1031], ["Al", 0.6249, 0.2162, 0.9486], ["Er", 0.5196, 0.3176, 0.3757], ["O", 0.9125, 0.2223, 0.3169], ["O", 0.1376, 0.5154, 0.1031], ["Al", 0.2484, 0.4491, 0.1955], ["Al", 0.8399, 0.5643, 0.9221], ["O", 0.6366, 0.2204, 0.7926], ["Al", 0.2827, 0.7993, 0.2619], ["Al", 0.9585, 0.9735, 0.6825], ["Er", 0.4238, 0.5219, 0.9145], ["O", 0.5685, 0.0167, 0.62], ["O", 0.5204, 0.1246, 0.3963], ["O", 0.8402, 0.0195, 0.7865], ["O", 0.9425, 0.437, 0.0045], ["Al", 0.9774, 0.6797, 0.7109], ["O", 0.1101, 0.696, 0.6207], ["O", 0.7413, 0.6603, 0.835], ["Al", 0.3042, 0.1706, 0.8105], ["Al", 0.4581, 0.1172, 0.5544], ["O", 0.9757, 0.6402, 0.8656], ["O", 0.3706, 0.9282, 0.2884], ["O", 0.282, 0.4863, 0.5743], ["O", 0.4442, 0.8868, 0.0632], ["Al", 0.8205, 0.3437, 0.3122], ["Al", 0.629, 0.6387, 0.722], ["O", 0.0949, 0.0324, 0.7292], ["Al", 0.9806, 0.5174, 0.1323], ["Al", 0.5069, 0.8595, 0.2258], ["O", 0.1692, 0.3498, 0.2928], ["O", 0.25, 0.7934, 0.4215], ["O", 0.5822, 0.2567, 0.5619], ["O", 0.787, 0.9156, 0.0156], ["Er", 0.1451, 0.3493, 0.9516], ["O", 0.4993, 0.1365, 0.0082], ["Er", 0.7391, 0.1383, 0.6261], ["O", 0.4165, 0.7166, 0.2511], ["Al", 0.6907, 0.5302, 0.4762], ["Al", 0.1204, 0.0637, 0.126], ["O", 0.9904, 0.2477, 0.8636], ["Er", 0.9346, 0.0346, 0.3679], ["O", 0.339, 0.0278, 0.502], ["O", 0.7758, 0.2172, 0.9946], ["O", 0.7953, 0.4341, 0.8418], ["Al", 0.6145, 0.0073, 0.3769], ["O", 0.3242, 0.4971, 0.3234], ["Al", 0.385, 0.0257, 0.0177], ["Al", 0.4581, 0.7857, 0.9455], ["O", 0.3057, 0.2409, 0.9482], ["Al", 0.8087, 0.4395, 0.6839], ["O", 0.0714, 0.2198, 0.1003], ["Al", 0.242, 0.3924, 0.4508], ["O", 0.0905, 0.0059, 0.9747], ["O", 0.6201, 0.9852, 0.218], ["O", 0.6387, 0.7696, 0.1761], ["O", 0.7488, 0.022, 0.4534], ["Al", 0.1666, 0.9574, 0.8469], ["O", 0.9799, 0.9908, 0.1721], ["O", 0.4767, 0.629, 0.7508], ["Al", 0.6282, 0.6408, 0.1023], ["O", 0.8207, 0.8695, 0.2928], ["O", 0.5444, 0.8678, 0.8335], ["O", 0.3273, 0.6992, 0.9256], ["O", 0.2379, 0.5051, 0.8298], ["Er", 0.0341, 0.2314, 0.6566], ["O", 0.4371, 0.3919, 0.7661], ["O", 0.7836, 0.409, 0.4491], ["Al", 0.3803, 0.8847, 0.4638], ["O", 0.1718, 0.7915, 0.157], ["O", 0.5419, 0.8673, 0.4095], ["Al", 0.5285, 0.8749, 0.6734], ["O", 0.3111, 0.0206, 0.8709], ["O", 0.0883, 0.3623, 0.5131], ["O", 0.6557, 0.7815, 0.6461], ["Er", 0.9698, 0.5059, 0.4557], ["O", 0.3441, 0.2731, 0.4559], ["Er", 0.3201, 0.1196, 0.3196], ["Al", 0.1061, 0.7552, 0.475], ["O", 0.9355, 0.083, 0.5694]]}, "run_times": ["r²SCAN and HSE06 on the channel's crystal in our DFT code (8 atoms): 46 s on 16 vCPUs (Intel Xeon).", "melt and quench of the insulator on the channel with PET-MAD, 10 runs (250 atoms): 1,013 to 1,496 s each on 16 vCPUs (AMD EPYC, Intel Xeon).", "r²SCAN relaxation of the stack in our DFT code, 10 runs (250 atoms): 264 to 833 s each on 16 vCPUs (AMD EPYC, Intel Xeon).", "melt, quench and vibrations of the glass with PET-MAD, on its energy's gradient, 6 runs (115 atoms): 2,945 to 4,943 s each on 4 vCPUs (AMD EPYC).", "r²SCAN relaxation of the glass in our DFT code, 6 runs (115 atoms): 120 to 340 s each on 16 vCPUs (AMD EPYC, Intel Xeon).", "levels of the glass in our DFT code, once with HSE06 and twice with dielectric-dependent PBE0, 6 runs (115 atoms): 183 to 378 s each on 16 vCPUs (AMD EPYC, Intel Xeon)."]}